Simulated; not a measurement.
{"formula": "CaPd3Sn2", "space_group": "P6/mmm", "property": "optical response and colour of a metal", "method": {"name": "r²SCAN", "program": "dft", "known_error": "In our tests on 21 metals, its reflectance near 633 nm missed the measured one by 4 percentage points in the median, but by 19 to 28 in copper, TiN and AuAl₂, and in an earlier test by 38 in VN."}, "notes": ["The spectrum is that of independent particles, without local fields or spin–orbit coupling. The free electrons' damping isn't calculated, but taken as 0.1 eV. The transitions between bands are smeared by 0.1 eV, and their lifetimes, which would smooth peaks and dips, are left out.", "A reflectance is a flat surface's at normal incidence, and the colour is that of its mirror reflection in daylight. They and ε are means over polarisations. The film is free-standing and has that mean ε, and the sunlight is AM1.5G. The sphere is far smaller than the wavelength, and a value for a range is a mean over photon energy.", "The lowest plasmon is taken as the first energy at which ε₁ rises through zero with an ε₂ under 2, or under 5 if that zero is sharp. The strongest peak of energy loss can lie far higher. Over 8 eV ε₁ often grazes zero, so the plasmon can be many eV wide, and another zero could have counted. Its energy hasn't been tested against measurement."], "caution": "The crystal's structure or ground state is in some doubt; see the notes after the results.", "values": {"unscreened_plasma_energy_of_free_electrons_eV": 4.97, "least_unscreened_plasma_energy_over_polarisations_eV": 3.74, "polarisation_of_plasmon_and_onset": "along c", "lowest_plasmon_eV": 12.33, "interband_onset_eV": null, "reflectance_percent": {"450 nm": 46, "550 nm": 44, "633 nm": 59, "650 nm": 59}, "permittivity_at_633_nm": {"ε1": -7.4, "ε2": 12}, "interband_ε2": {"0.5 eV": 49, "0.75 eV": 37, "1 eV": 26, "1.25 eV": 20, "1.5 eV": 17, "2 eV": 11, "3 eV": 7.9, "5 eV": 6.7}, "plasmonic_quality_−ε1/ε2_at_633_nm": 0.61, "colour_CIELAB": {"L*": 75, "a*": 9, "b*": 2, "C*": 9}, "sunlight_absorbed_by_an_opaque_piece_percent": 42, "daylight_through_a_10_nm_film_percent": 42, "width_of_hyperbolic_range_eV": 0.0, "absorption_of_a_small_sphere_in_water_um2_per_um3": {"400 to 700 nm": 22, "700 to 1350 nm": 7.5}, "mean_interband_ε2_from_800_to_2500_nm": 29}, "structure": {"cell": {"a": 5.848, "c": 4.198}, "sites": [["Ca", "1a", 0, 0, 0], ["Pd", "3g", 0.5, 0, 0.5], ["Sn", "2c", "1/3", "2/3", 0]], "relaxed_in": "r²SCAN", "starting_structure": "a calculated one from the Alexandria database"}, "ground_state": {"method": "r²SCAN", "program": "dft", "energy_above_hull_meV_per_atom": 56, "magnetic_order": "none"}, "notes_on_the_results": {"notes": ["The free electrons' plasma energy is 4.97 eV (3.7 across c and 6.8 along c). The plasmon is given for light polarised along c, where the crystal conducts best. That polarisation's ε₁ first rises through zero at 4.62 eV, but with an ε₂ of 5.5 that is too damped to count as a plasmon. The lowest zero that is sharp, or has little loss, is the plasmon at 12.33 eV.", "Up to 8 eV, the mean ε₂ of the transitions between bands has a local peak of 50 at 0.5 eV. For light polarised along c, the ε₂ of the transitions between bands is already over 1 at 0.3 eV, the lowest energy that is looked at, so no onset is given. A clear window, in which it stays under 1 just above the plasmon, is looked for only where the plasmon lies under 5 eV.", "At 633 nm, by axis, ε is −3.1 + 11i across c and −16 + 14i along c. Depending on the polarisation, it reflects 51% across c and 75% along c, a contrast of 24 points.", "The absorption of a small sphere of it in water has no strong, clear peak between 0.5 and 5 eV, but rises to 63 μm² per μm³ by 5 eV. The sphere's plasmon needs ε₁ near −3.5 and a small ε₂.", "From 2.17 eV to 4.62 eV, ε₁ is negative for one polarisation and positive for another, and that is the widest of several such stretches. But to count as hyperbolic it has to be larger in size than ε₂ in both, and no such range is 0.05 eV wide. Within that stretch it comes nearest at 3.72 eV, where ε is 2.5 + 7.2i across c and −1.7 + 4.5i along c.", "The remaining notes are on the crystal's structure and ground state.", "The crystal lies 56 meV per atom above another structure of this formula, one built by analogy with a form of CePd₃Sn₂, in space group Pnma."]}, "run_times": {"this_property": ["r²SCAN single point with independent-particle optics (6 atoms, 704 k-points, 104 bands, k·p interpolation between the k-points): 2.0 min on 4 vCPUs (Intel Xeon)."]}}